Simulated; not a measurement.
{"formula": "CsTbCdSe3", "space_group": "Cmcm", "property": "relaxed structure and ground state", "method": {"name": "optB86b-vdW", "program": "VASP 6.6.1", "in_general": "The crystal is relaxed with density functional theory in VASP, a plane-wave PAW code, using optB86b-vdW, a nonlocal van der Waals functional, with spin. DFT starts from a learned potential's guess (PET-MAD or PET-OMat) where that lies near the starting structure, and from the starting structure too where the guess goes far. A few collinear magnetic orders are tried wherever a moment survives, and the relaxation keeps the starting symmetry unless such an order lowers it. All this is at 0 K, for perfectly ordered crystals, without zero-point energy, spin–orbit coupling or a Hubbard U. VASP gives the energies, forces and stresses, and our own optimiser moves the atoms and the cell, with the stress corrected for the finite cutoff.", "caveats": ["Holding 4f in the core can leave false steps in formation energy against La and Lu, which keep it in the valence. We haven't measured them in optB86b-vdW. A frozen 4f shell overstates the lanthanides' contraction. In our r²SCAN tests against measured cells, insulators' volumes were typically 2% too large with Pr or Nd and 1 to 2% too small with Dy to Tm, against 0.5% too large with Y, La or Lu.", "Our PAW files hold the 4f electrons of Tb in the core, as those of a trivalent ion, so its 4f moments and levels are left out unless a method treats that shell by name."]}, "notes": ["Tb is calculated as trivalent, with its 4f electrons held in the core, so their moment and levels are left out.", "Holding 4f in the core can leave false steps in formation energy against La and Lu, which keep it in the valence. We haven't measured them in optB86b-vdW. A frozen 4f shell overstates the lanthanides' contraction. In our r²SCAN tests against measured cells, insulators' volumes were typically 2% too large with Pr or Nd and 1 to 2% too small with Dy to Tm, against 0.5% too large with Y, La or Lu."], "structure": {"cell": {"a": 4.254, "b": 15.815, "c": 11.072}, "sites": [["Cs", "4c", 0, 0.2556, 0.25], ["Tb", "4a", 0, 0, 0], ["Cd", "4c", 0, 0.5419, 0.25], ["Se", "4c", 0, 0.9383, 0.25], ["Se", "8f", 0, 0.3778, 0.5441]], "relaxed_in": "optB86b-vdW", "starting_structure": "a measured one from the Crystallography Open Database", "before_relaxation": {"space_group": "Cmcm", "cell": {"a": 4.261, "b": 15.832, "c": 11.11}, "sites": [["Cs", "4c", 0, 0.2574, 0.25], ["Tb", "4a", 0, 0, 0], ["Cd", "4c", 0, 0.5416, 0.25], ["Se", "4c", 0, 0.9402, 0.25], ["Se", "8f", 0, 0.3793, 0.546]]}}, "values": {"volume_Å3_per_atom": 31.04, "density_g_per_cm3": 5.72, "formation_energy_eV_per_atom": -1.406, "band_gap_eV": 2.04, "least_direct_gap_eV": 2.04, "magnetic_order_without_4f_moments": "none"}, "measured": ["Measured at 153 K: a = 4.261 Å, b = 15.832 Å and c = 11.110 Å (Mitchell et al., Inorganic Chemistry, 2003; COD 4313793). The relaxed volume is 0.6% smaller. In the measured cell, the relaxed fractional coordinates put every atom within 0.04 Å of its measured place."], "notes_on_the_results": {"notes": ["Relaxed CsTbCdSe₃: space group Cmcm, 12 atoms in the primitive cell, 31.04 Å³ per atom, 5.72 g/cm³", "Neighbours: Cs has 8 Se (2 at 3.59, 4 at 3.77 and 2 at 3.79 Å). Tb has 6 Se (4 at 2.91 and 2 at 2.94 Å) [TbSe₆ octahedron, angles 86 to 94°]. Cd has 4 Se (2 at 2.61 and 2 at 2.69 Å) [CdSe₄ tetrahedron, angles 105 to 122°]. Se1 has 2 Cd at 2.69 Å, 2 Tb at 2.94 Å and 2 Cs at 3.59 Å. Se2 has 1 Cd at 2.61 Å, 2 Tb at 2.91 Å and 3 Cs (2 at 3.77 and 1 at 3.79 Å). The shortest Tb–Cd distance is 3.55 Å and Cs–Cd 3.99 Å.", "Formation energy: −1.406 eV per atom, from bcc Cs (space group Im-3m), hcp Tb (space group P6_3/mmc), hcp Cd (space group P6_3/mmc) and trigonal Se (space group P3_121).", "Magnetism: no moments survive from a start with parallel spins. Tb's 4f moment is left out, since its 4f electrons are held in the core.", "Band gap (optB86b-vdW): 2.04 eV, direct, at Γ."]}, "run_times": {"this_calculation": ["VASP, optB86b-vdW single point, 2 runs (12 atoms): 68 s (81 k-points) and 82 s (20 k-points, spin-polarised, light settings) on 16 vCPUs (AMD EPYC).", "The learned potential PET-OMat, finite-difference Hessian to precondition DFT's relaxation (12 atoms): 11 s on 4 vCPUs (AMD EPYC).", "VASP, optB86b-vdW relaxation (12 atoms, 20 k-points, 4 steps): 3.4 min on 16 vCPUs (AMD EPYC).", "VASP, optB86b-vdW single point with band energies (12 atoms, 24 k-points, bands at 53 k-points): 2.2 min on 16 vCPUs (AMD EPYC).", "Together these used 2.2 vCPU-hours."]}}